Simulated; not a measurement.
{"formula": "Na2Ga2O3", "space_group": "C2/m", "property": "spin–orbit splittings at the band edges", "method": {"name": "r²SCAN with spin–orbit coupling", "program": "dft", "known_error": "In our tests on 11 semiconductors with no atom heavier than tellurium, r²SCAN's split-off energies were typically 5% under the measured ones (in Carrier and Wei, arXiv:cond-mat/0403409), while its gaps are usually too narrow, and its spin splittings have had only one test against measurement (Sakano et al., arXiv:1205.3005)."}, "notes": ["The bands, and so the gap, were made self-consistent with spin–orbit coupling, with no atom moved.", "The crystal has an inversion, which with time reversal keeps every level twofold, so no band's spins are split.", "Coordinates of k are in the reciprocal axes of the conventional cell.", "The remaining notes are on the crystal's structure and ground state.", "The gap in r²SCAN is typically 20 to 30% too narrow, by our tests."], "values": {"r²SCAN_gap_without_the_coupling_eV": 2.91, "r²SCAN_gap_with_the_coupling_eV": 2.91, "valence_top_at": "near k = (0.01, 0.6, 0.49)", "conduction_bottom_at": "zone-boundary point k = (0, 0, 0.5)", "valence_spin_splitting_meV": 0, "valence_spin_splitting_coefficient_α_eV_Å": 0, "conduction_spin_splitting_meV": 0, "conduction_spin_splitting_coefficient_α_eV_Å": 0}, "structure": {"cell": {"a": 5.455, "b": 9.408, "c": 7.385, "beta": 103.99}, "sites": [["Na", "2a", 0, 0, 0], ["Na", "2d", 0, 0.5, 0.5], ["Na", "4g", 0, 0.3501, 0], ["Ga", "8j", 0.0566, 0.1683, 0.6698], ["O", "4i", 0.2245, 0, 0.7783], ["O", "8j", 0.2187, 0.1856, 0.2165]], "relaxed_in": "r²SCAN", "starting_structure": "a calculated one, made by putting other elements into a structure from the Materials Project or the Crystallography Open Database and relaxing it with the learned potential PET-OMat"}, "ground_state": {"method": "r²SCAN", "program": "dft", "energy_above_hull_meV_per_atom": 17, "magnetic_order": "none"}, "notes_on_the_results": {"notes": ["Without the coupling, neither edge is a threefold level that lies clear of the other bands, so no split-off energy is given."]}, "run_times": {"this_property": ["r²SCAN+SOC single point with band energies (14 atoms, 45 k-points, with a search for the band edges over many further k-points): 19 s on 16 vCPUs (Intel Xeon)."]}}